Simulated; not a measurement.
{"formula": "NiFe5O8", "space_group": "C2/m", "property": "Bader charges", "method": {"name": "r²SCAN+U (U = 2.4 eV on Ni and 2.5 eV on Fe), with Bader's analysis of the density", "program": "our DFT code", "known_error": "In our tests on over 100 crystals, our DFT code's and VASP's mean charges of an element differed by 0.01 e in the median, and by about 0.3 e at most, in perchlorates, where our DFT code's match a calculation with all the electrons."}, "notes": ["Sites are numbered by element in the order of the structure's list, and are given only where an element's atoms differ by 0.05 e or more.", "A Bader charge is not an oxidation state: in a salt it's usually smaller, and in an alloy it also counts how the atoms share the space.", "Our own script averages the atoms' charges, and gives any maximum of the density on a bond between two like atoms of a non-metal or metalloid to those atoms.", "The remaining notes are on the crystal's structure and ground state.", "In our tests on oxides, the gap in r²SCAN with a U missed measured ones by 0.5 eV on average, and was about as often too wide as too narrow.", "r²SCAN+U can choose the wrong magnetic order, or give one to a crystal that really has none.", "With a U, an order of the d orbitals can distort a crystal far more than it really does."], "structure": {"cell": {"a": 10.283, "b": 5.962, "c": 5.895, "beta": 124.98}, "sites": [["Ni", "2a", 0, 0, 0], ["Fe", "2c", 0, 0, 0.5], ["Fe", "4f", 0.25, 0.25, 0.5], ["Fe", "4i", 0.38, 0, 0.1292], ["O", "4i", 0.2468, 0, 0.2603], ["O", "4i", 0.2522, 0, 0.7374], ["O", "8j", 0.0107, 0.244, 0.2602]], "relaxed_in": "r²SCAN+U (U = 2.4 eV on Ni and 2.5 eV on Fe)", "starting_structure": "a calculated one from the Materials Project"}, "values": {"mean_charges_e": {"Ni": 1.32, "Fe": 1.79, "O": -1.28}, "charges_of_unlike_sites_e": {"Fe1": 1.51, "Fe2": 1.91, "Fe3": 1.81}, "mean_basin_volumes_Å3": {"Ni": 8.5, "Fe": 8.5, "O": 12.1}}, "ground_state": {"method": "r²SCAN+U", "program": "our DFT code", "energy_above_hull_meV_per_atom": 0, "magnetic_order": "ferrimagnetic"}, "notes_on_the_results": {"notes": ["The remaining notes are on the crystal's structure and ground state.", "The crystal's relaxation began in space group R-3m with 14 atoms in the primitive cell, and didn't keep that symmetry."]}, "run_times": {"this_property": ["Our DFT code, r²SCAN+U single point with Bader charges (14 atoms, 294 k-points, spin-polarised): 33 s on 16 vCPUs (AMD EPYC)."]}}